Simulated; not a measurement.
{"formula": "SrPd6Ge4", "space_group": "P-6m2", "property": "relaxed structure and formation energy", "method": {"name": "r²SCAN", "program": "dft", "known_error": "On alloys and other crystals with few anions or none in our tests, it missed measured formation enthalpies by 0.05 eV per atom and volumes by 1.5% on average. Its competing phases and elements may have used any of our builds. Put on one zero, their energies agreed within 0.13 meV per atom in nine of ten, but about one magnetic run in fifty ended in another state."}, "notes": ["A learned potential took the relaxation's first steps, and DFT finished it. No distortion of lower symmetry was looked for, except any that an order of spins or orbitals brings, so the crystal may be unstable against one.", "The hull is built from a list of measured and predicted phases of these elements, in the same method. Most of those were relaxed by a learned potential and then loosely by DFT, which in a few left the potential's cell as it was.", "In our tests the cohesive energies of 22 transition metals missed by 0.4 eV per atom on average, and a compound carries its elements' errors in proportion.", "The states at the Fermi level are averaged over about 0.1 eV.", "A label such as Pd1 counts that element's sites, in the structure's order.", "The formation energy is relative to fcc Sr (ferromagnetic in r²SCAN, unlike the real metal; the moments lower that metal by about 8 meV per Sr atom), fcc Pd (ferromagnetic in r²SCAN, unlike the real metal; the moments lower that metal by about 10 meV per Pd atom) and diamond Ge.", "Our list of phases has no other structure of this formula, so none was compared."], "values": {"formation_energy_eV_per_atom": -0.617, "energy_above_hull_meV_per_atom": 0, "cohesive_energy_eV_per_atom": 4.43, "band_gap_eV": 0.0, "states_at_fermi_level_per_eV_per_atom": 0.33, "unenhanced_sommerfeld_coefficient_mJ_per_K2_per_mol_of_atoms": 0.78, "density_g_per_cm3": 9.14, "volume_Å3_per_atom": 16.8, "magnetic_order": "none", "dimensions_of_bonding": 3, "is_polar": false, "nearest_neighbours_Å": {"Pd–Ge": 2.51, "Sr–Ge": 3.18}, "neighbours": {"Sr": "6 Ge at 3.18 Å and 12 Pd (6 at 3.25 and 6 at 3.67 Å)", "Pd1": "5 Ge (1 at 2.55 and 4 at 2.63 Å), 6 Pd (2 at 2.87 and 4 at 3.01 Å) and 2 Sr at 3.67 Å", "Pd2": "4 Ge (2 at 2.51 and 2 at 2.60 Å), 6 Pd (2 at 2.87 and 4 at 3.01 Å) and 2 Sr at 3.25 Å", "Ge1": "9 Pd (3 at 2.55 and 6 at 2.60 Å) [tricapped trigonal prism]", "Ge2": "6 Pd (2 at 2.51 and 4 at 2.63 Å), 2 Ge at 3.02 Å and 2 Sr at 3.18 Å"}, "lowest_mixture_of_other_formulas": [{"formula": "Pd2Ge", "space_group": "P-62m", "share_of_atoms": 0.545, "formation_energy_eV_per_atom": -0.522, "structure_is_from": "the Materials Project"}, {"formula": "SrPd2Ge2", "space_group": "I4/mmm", "share_of_atoms": 0.455, "formation_energy_eV_per_atom": -0.731, "structure_is_from": "the Materials Project"}], "energy_above_that_mixture_meV_per_atom": -1}, "structure": {"cell": {"a": 7.292, "c": 4.012}, "sites": [["Sr", "1a", 0, 0, 0], ["Pd", "3j", 0.5353, 0.4647, 0], ["Pd", "3k", 0.2023, 0.7977, 0.5], ["Ge", "1c", "1/3", "2/3", 0], ["Ge", "3k", 0.8046, 0.1954, 0.5]], "relaxed_in": "r²SCAN", "before_relaxation": {"source": "a calculated one from the Alexandria database", "space_group": "P-6m2", "cell": {"a": 7.375, "c": 4.017}, "sites": [["Sr", "1a", 0, 0, 0], ["Pd", "3j", 0.5352, 0.4648, 0], ["Pd", "3k", 0.2018, 0.7982, 0.5], ["Ge", "1c", "1/3", "2/3", 0], ["Ge", "3k", 0.8053, 0.1947, 0.5]]}}, "notes_on_the_results": {"notes": ["The relaxed crystal is itself among the listed phases, one from Alexandria.", "No lower state came from starting with parallel spins."]}, "run_times": {"relaxation_and_ground_state": ["The learned potential PET-MAD, first guess at the structure, which DFT may not use (11 atoms): 12 s on 4 vCPUs (AMD EPYC).", "r²SCAN single point, 5 runs (11 atoms): from 12 s (225 k-points, light settings) to 27 s (588 k-points) on 4 vCPUs (AMD EPYC), summing to 1.7 min.", "r²SCAN relaxation (11 atoms, 250 k-points, 6 steps): 14 s on 16 vCPUs (AMD EPYC).", "r²SCAN single point with band energies (11 atoms, 360 k-points, bands at 120 k-points): 17 s on 16 vCPUs (AMD EPYC).", "Together these used 16 vCPU-minutes."]}}